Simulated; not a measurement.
{"formula": "Al2Mo3O12", "space_group": "Pbcn", "property": "point defect", "of": {"defect": "Si on Al's site"}, "method": {"name": "r²SCAN supercell at one k-point, searched from several starting structures in PBEsol, relaxed in VASP, given its energies by single points in our DFT code, corrected for its size, and set against HSE06's band edges", "program": "VASP 6.6.1 for the supercells' structures, with our DFT code for their energies, our DFT code for the band edges and the permittivity, and pydefect 0.10.1 for the correction", "known_error": "Twenty donors' levels were 0.15 eV from measured ones on average, but the seven deeper than 0.1 eV were 0.4 off and the worst 1.4; formation energies were 0.5 eV off for Schottky and Frenkel pairs, nearly all in halides, and a like calculation of neutral oxygen vacancies was 0.8 eV off. All those tests but the oxygen vacancies' had VASP's energies for the supercells, and not our DFT code's. The cells weren't relaxed again in our DFT code, which would usually change the energies only slightly. A capture's relaxation and emission peak are more sensitive to that."}, "notes": ["Charges from +1 to −3 were calculated, in a supercell of 68 atoms whose images lie 9.0 Å apart. There, at one mean-value k-point, away from Γ, VASP relaxed 17 defect structures with PBEsol, and then, with r²SCAN, the best at each charge that the defect held. A relaxation stops, often at its first step in the second functional, once it is predicted to gain under 4 meV more in the first or 8 meV in the second, and that gain is counted. One that runs out of steps may have up to 50 meV left. The size correction (after Kumagai and Oba) uses a static permittivity of 6.3 to 6.7 by axis.", "Only the nearest neighbours are listed, so longer bonds may be left out. In such a compound of Mo, HSE06's gap may be too wide as well as too narrow, and the levels' depths err with it. The edges' error also passes into the formation energies of charged states, and of those with a shallow or localised carrier.", "The remaining notes are on the crystal's structure and ground state.", "In a wide-gap oxide of Ti, V, Nb, Ta, Mo or W, the gap in r²SCAN is typically 0 to 15% below the measured edge of absorption, by our tests."], "caution": "Some of these results are doubtful; see the notes after them.", "values": {"host_band_gap_eV": 5.28, "stable_charges": [1, 0], "further_charges_may_be_stable": true, "transition_levels": [{"charges": "+1/0", "above_valence_band_eV": 3.65, "below_conduction_band_eV": 1.64, "kind": "electron localised at the defect"}], "formation_energy_with_fermi_level_at_valence_band_top_eV": {"+1": -1.82, "0": 1.82}, "formation_energy_with_fermi_level_in_mid_gap_eV": 0.82, "growth_for_these_energies": {"favours_the_defect": "most", "chemical_potentials_from_elements_at_0_K_eV": {"Si": -5.08, "Al": -5.31}, "in_equilibrium_with": ["solid Mo₄O₁₁ from OQMD", "solid SiO₂ from the Materials Project", "solid Al₂SiO₅ from the Materials Project"]}, "unpaired_electrons": {"+1": 0, "0": 1}, "capture_of_a_carrier": {"charge_before": 0, "captures": "hole", "zero_phonon_line_eV": 3.65, "relaxation_energy_eV": 1.04, "mean_phonon_energy_meV": 98, "huang_rhys_factor": 10.6, "classical_barrier_to_nonradiative_capture_eV": 1.64, "emission_peak_if_radiative_eV": 2.61, "emission_width_at_300_K_eV": 0.77}}, "structure": {"cell": {"a": 12.541, "b": 9.048, "c": 9.13}, "sites": [["Al", "8d", 0.1195, 0.2502, 0.0356], ["Mo", "4c", 0, 0.5242, 0.25], ["Mo", "8d", 0.1452, 0.1019, 0.3799], ["O", "8d", 0.0208, 0.1796, 0.4239], ["O", "8d", 0.0628, 0.3652, 0.8825], ["O", "8d", 0.0965, 0.4102, 0.1667], ["O", "8d", 0.1401, 0.0906, 0.9069], ["O", "8d", 0.1722, 0.1365, 0.1935], ["O", "8d", 0.2439, 0.1802, 0.4929]], "relaxed_in": "r²SCAN", "starting_structure": "a calculated one from the Materials Project"}, "ground_state": {"method": "r²SCAN", "program": "our DFT code", "energy_above_hull_meV_per_atom": 0, "magnetic_order": "none"}, "notes_on_the_results": {"notes": ["Aligned by the mean electrostatic potential, HSE06's valence-band top lies 0.72 eV below r²SCAN's, and its conduction-band bottom 0.35 eV above r²SCAN's, whose gap is 4.21 eV with the supercell's settings. Unless it is said below, a deep level stays put while those edges move, so its depth changes by that edge's shift.", "The formation energies and levels are from single points in our DFT code with r²SCAN, at the same k-point, on the structures that VASP relaxed: the perfect cell's and the defect's at charges of +1, 0, −1 and −2, and also as the trapped electron distorts it. The elements' energies are our DFT code's too, as the chemical potentials are. The structures, the spins, the orbitals that decide which states count and the relaxation that follows a capture are VASP's. So are r²SCAN's own gap and band edges above, and the energy by which the perfect crystal traps a carrier, which therefore compares only roughly with the energies here.", "At the level (+1/0) the electron is localised on a single Mo (one with 4 O neighbours). Its energy is taken from the orbital that it fills, in the distorted cell with that orbital empty, since r²SCAN would spread it out, and moves with the conduction-band bottom from r²SCAN to HSE06. It isn't known whether the defect can turn negative, since no starting structure put a second electron into the first one's distortion.", "At a charge of +1, it has 6 O at 1.76 to 1.80 Å, where Al had 6 O at 1.87 to 1.91 Å. At a charge of 0 the defect has the localised electron. 67% of its orbital is on one Mo, with 22% in all on three O nearby. The Mo's 4 bonds to O, of 1.75 to 1.79 Å, lengthen by between 0.04 and 0.08 Å.", "At a charge of 0 the defect can capture a hole from the valence-band top, which frees 3.65 eV. The atoms then move, by 1.6 amu^½ Å in mass-weighted distance, and give 1.04 eV to phonons, so the emission peaks at 2.61 eV. Of that relaxation, 0.32 eV is the correction for the cell's size, mostly for the ions' polarisation beyond it. The motion and its forces are only those within the cell. By the forces that set off that motion, the phonons' mean energy is 98 meV, and so the Huang–Rhys factor is 11. That makes the band 0.75 eV wide at half its height in the cold, and 0.77 eV at 300 K. The two states' parabolas cross 1.6 eV up, which is the classical barrier to capture without light. Any error in HSE06's gap passes into these energies. Stiff modes rule the phonons' mean energy, so the Huang–Rhys factor is a lower bound. The hole is taken from its band's edge, though by this method it first traps itself in this crystal, by 0.45 eV, which would lower the zero-phonon line by as much. In our tests in GaN, this method's emission peaks were 0.15 to 0.9 eV too low.", "At a charge of −1 the extra electrons spread widely from each of the search's usual starting structures that settled in PBEsol, whose conduction band lies too low. So four distorted starting structures were relaxed again at a k-point where that band lies 0.09 eV higher. None gave a settled structure with those electrons localised in the gap. A DX centre isn't ruled out.", "By this method an electron also traps itself in the perfect crystal, by 0.88 eV, so no more than the rest of its depth binds it to the defect.", "O₂ is taken as no richer than at 1000 K and 1 bar, and all else is at 0 K. With the Fermi level less than 1.82 eV above the valence-band top its energy is below zero, so it would form until it had pushed the Fermi level back."]}, "run_times": {"this_property": ["Our DFT code, r²SCAN single point, 7 runs (68 atoms): from 18 s (1 k-point, charged cell) to 1.8 min (1 k-point, spin-polarised, charged cell) on 4 vCPUs (Intel Xeon), summing to 5.4 min.", "Our DFT code, HSE06 single point with band energies (68 atoms, 4 k-points, bands at 2 k-points): 4.0 min on 32 vCPUs (AMD EPYC).", "Our DFT code, r²SCAN single point with band energies (68 atoms, 24 k-points, bands at 4 k-points): 24 s on 16 vCPUs (AMD EPYC).", "Our DFT code, r²SCAN single point with band energies (68 atoms, 24 k-points, bands at 11 k-points): 4.4 min on 4 vCPUs (Intel Xeon).", "Our DFT code, r²SCAN DFPT Γ-point phonons, permittivity and Born charges with their ground state (68 atoms, 8 k-points, further k-points of its own for the field's response): 5.5 min on 16 vCPUs (AMD EPYC).", "pydefect, finite-size charge corrections, 27 runs: 2 to 4 s each on 4 vCPUs, summing to 82 s.", "Its runs, timed or not, include those on the perfect crystal, and any on an element, but not those behind its hull of competing phases."]}}